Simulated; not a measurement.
{"formula": "BaMg3Ag", "space_group": "P2_1/m", "property": "Bader charges", "method": {"name": "r²SCAN, with Bader's analysis of the density", "program": "our DFT code", "known_error": "In our tests on over 100 crystals, our DFT code's and VASP's mean charges of an element differed by 0.01 e in the median, and by about 0.3 e at most, in perchlorates, where our DFT code's match a calculation with all the electrons."}, "notes": ["Sites are numbered by element in the order of the structure's list, and are given only where an element's atoms differ by 0.05 e or more.", "A Bader charge is not an oxidation state: in a salt it's usually smaller, and in an alloy it also counts how the atoms share the space.", "Our own script averages the atoms' charges, and gives any maximum of the density on a bond between two like atoms of a non-metal or metalloid to those atoms.", "Electrons between the atoms, as in an electride, count as an atom's unless the density has a maximum there."], "structure": {"cell": {"a": 6.114, "b": 6.303, "c": 7.798, "beta": 112.69}, "sites": [["Ba", "2e", 0.1985, 0.25, 0.1434], ["Mg", "2e", 0.6654, 0.25, 0.6149], ["Mg", "4f", 0.2264, 0.0083, 0.6869], ["Ag", "2e", 0.603, 0.25, 0.9656]], "relaxed_in": "r²SCAN", "starting_structure": "a calculated one from the Alexandria database"}, "values": {"mean_charges_e": {"Ba": 1.04, "Mg": 0.4, "Ag": -2.24}, "charges_of_unlike_sites_e": {"Mg1": 0.14, "Mg2": 0.53}, "mean_basin_volumes_Å3": {"Ba": 30.3, "Mg": 21.8, "Ag": 42.8}}, "ground_state": {"method": "r²SCAN", "program": "our DFT code", "energy_above_hull_meV_per_atom": 59, "magnetic_order": "none"}, "run_times": {"this_property": ["Our DFT code, r²SCAN single point with Bader charges (10 atoms, 336 k-points): 18 s on 16 vCPUs (AMD EPYC)."]}}